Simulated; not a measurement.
{"formula": "KTeOF3", "space_group": "P4_2/n", "property": "dielectric response", "method": {"name": "r²SCAN perturbation theory, at 0 K", "program": "dft", "known_error": "In our tests against measurements, in r²SCAN, electronic permittivities of main-group and closed-shell compounds were typically 4% too high (65 crystals), and static ones under 20 were 4% off (85, mostly measured at room temperature)."}, "notes": ["The indices and the reflectance, at normal incidence, hold well below the gap and above the vibrations, and the polarisability is by Clausius and Mossotti's relation. A single permittivity is a mean over directions, and the single index and the reflectance follow from the mean electronic permittivity. The principal indices are listed lowest first, and the birefringence is their spread.", "Tensors have x along a and y in the plane of a and b, and a Born tensor is that of the atom at its site's listed position, with a row for each direction of the field. An element's sites are numbered in the structure's order.", "The listed frequencies are harmonic, at Γ and transverse, with each degenerate set given once. Stability away from Γ wasn't calculated.", "The values leave out spin–orbit coupling.", "The remaining notes are on the crystal's structure and ground state.", "The gap of a halide in r²SCAN is typically 25 to 35% too narrow, by our tests."], "values": {"static_permittivity": 8.74, "electronic_permittivity": 2.53, "ionic_permittivity": 6.21, "refractive_index": 1.59, "principal_refractive_indices": [1.571, 1.598, 1.598], "birefringence": 0.028, "reflectance_below_the_gap": 0.052, "electronic_polarisability_Å3_per_formula_unit": 8.07, "static_permittivity_tensor": [[10.1, 0, 0], [0, 10.1, 0], [0, 0, 5.99]], "electronic_permittivity_tensor": [[2.56, 0, 0], [0, 2.56, 0], [0, 0, 2.47]], "born_charges_e": [{"site": "K1", "mean": 1.26, "tensor": [[1.28, -0.04, 0], [0.04, 1.28, 0], [0, 0, 1.21]]}, {"site": "K2", "mean": 1.22, "tensor": [[1.24, 0.08, 0], [-0.08, 1.24, 0], [0, 0, 1.18]]}, {"site": "K3", "mean": 1.27, "tensor": [[1.15, -0.04, 0.06], [-0.03, 1.25, -0.03], [-0.19, 0.08, 1.39]]}, {"site": "Te", "mean": 3.84, "tensor": [[3.97, -0.24, 0.45], [-0.19, 3.96, 0.55], [0.33, 0.5, 3.58]]}, {"site": "O", "mean": -1.51, "tensor": [[-1.76, 0.81, -0.22], [0.81, -1.37, 0], [-0.44, 0.19, -1.4]]}, {"site": "F1", "mean": -1.13, "tensor": [[-1.19, -0.44, 0.29], [-0.77, -1.49, 0.33], [0.33, 0.26, -0.72]]}, {"site": "F2", "mean": -1.18, "tensor": [[-1.58, 0.56, -0.01], [0.8, -1.34, 0.12], [-0.01, 0.04, -0.64]]}, {"site": "F3", "mean": -1.26, "tensor": [[-0.64, -0.16, -0.32], [-0.11, -1.03, -0.94], [-0.05, -0.53, -2.12]]}], "infrared_active_frequencies_cm-1": [33, 42, 47, 57, 68, 81, 89, 97, 107, 111, 120, 122, 135, 140, 149, 155, 174, 176, 176, 182, 196, 213, 216, 223, 233, 247, 348, 358, 374, 374, 402, 410, 445, 452, 516, 518, 674, 708], "permittivity_that_each_adds": [2.2, 0.02, 0.09, 0.07, 0.37, 0.11, 0.05, 0.0, 0.16, 0.0, 0.23, 0.0, 0.13, 0.35, 0.01, 0.08, 0.07, 0.04, 0.02, 0.02, 0.06, 0.01, 0.07, 0.0, 0.56, 0.02, 0.38, 0.02, 0.38, 0.11, 0.04, 0.25, 0.02, 0.12, 0.08, 0.02, 0.09, 0.0], "other_optical_frequencies_cm-1": [34, 42, 56, 58, 59, 60, 61, 67, 67, 70, 94, 98, 109, 119, 125, 130, 134, 142, 142, 144, 145, 150, 157, 162, 163, 166, 170, 183, 189, 190, 194, 197, 200, 202, 205, 208, 213, 214, 225, 235, 292, 292, 295, 301, 306, 312, 355, 366, 366, 379, 408, 412, 426, 437, 444, 480, 481, 494, 508, 526, 542, 544, 545, 680, 684, 684, 685], "highest_polar_longitudinal_frequency_cm-1": 708}, "structure": {"origin_choice": 2, "cell": {"a": 10.078, "c": 7.896}, "sites": [["K", "2a", 0.25, 0.25, 0.25], ["K", "2b", 0.25, 0.25, 0.75], ["K", "4c", 0, 0, 0], ["Te", "8g", 0.0939, 0.6192, 0.0397], ["O", "8g", 0.004, 0.0304, 0.6506], ["F", "8g", 0.0105, 0.2356, 0.3918], ["F", "8g", 0.0692, 0.256, 0.9887], ["F", "8g", 0.1055, 0.6888, 0.2796]], "relaxed_in": "r²SCAN", "starting_structure": "a measured one from the Crystallography Open Database"}, "ground_state": {"method": "r²SCAN", "program": "dft", "energy_above_hull_meV_per_atom": 0, "magnetic_order": "none"}, "notes_on_the_results": {"notes": ["Of the 6.21 that the ions add to the mean permittivity, 2.20 comes from the vibration at 33 cm⁻¹ (kinetic energy 40% Te, 31% K and 23% F) and 0.56 from that at 233 cm⁻¹ (82% F and 10% Te). The polar vibrations' mean frequency, weighted by what each adds and taken over inverse squares, is 52 cm⁻¹.", "The lowest optical vibration's kinetic energy is 40% Te, 31% K and 23% F, and the highest one's 84% O and 11% Te.", "The structure's symmetry forbids piezoelectricity."]}, "run_times": {"this_property": ["r²SCAN DFPT Γ-point phonons, permittivity and Born charges with their ground state (48 atoms, 3×3×3 k-mesh, further k-points of its own for the field's response): 5.4 min on 16 vCPUs (Intel Xeon)."]}}